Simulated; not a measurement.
{"material": "amorphous Al₃₅Si₃₅K₂₅Sr₅ oxide", "nominal_atomic_percent": {"Al": 14.58, "K": 10.42, "O": 58.33, "Si": 14.58, "Sr": 2.08}, "how_its_cells_were_made": "The learned potential PET-MAD-S 1.6 cooled 6 melts of about 97 atoms (starting temperature 3800 to 4400 K) at 83 to 97 K/ps, with its pressure corrected to DFT's, to 45% of their starting temperature, and then to 300 K in a few ps. VASP, in r²SCAN+rVV10 without spin, then relaxed each glass's atoms and volume at 0 K. Springs kept the hot anions from pairing. So fast a quench leaves more disorder than a real glass has, and the composition may really crystallise or unmix.", "cell": "Number 5 of 6. One cell's values scatter about the glass's.", "atoms_in_the_cell": {"Al": 14, "K": 10, "O": 56, "Si": 14, "Sr": 2}, "structure": {"method": "A learned potential's quench, last relaxed in r²SCAN+rVV10 by our DFT code.", "cubic_cell_side_angstrom": 11.193, "positions_angstrom": {"Al": [[3.6, 10.78, 8.5], [6.23, 6.03, 8.23], [7.87, 6.92, 11.14], [2.89, 9.36, 3.34], [10.2, 5.21, 1.76], [0.9, 4.16, 6.9], [5.75, 1.0, 6.38], [7.6, 8.73, 8.62], [3.71, 4.9, 8.29], [10.49, 8.24, 10.16], [0.78, 6.55, 7.9], [5.22, 6.58, 10.74], [5.93, 8.62, 1.98], [9.9, 3.61, 4.53]], "K": [[0.35, 6.44, 4.68], [2.07, 6.52, 10.97], [5.26, 8.66, 5.78], [3.37, 6.17, 2.77], [9.16, 1.62, 0.92], [8.16, 6.48, 5.35], [5.15, 0.87, 2.47], [1.82, 10.56, 0.22], [6.11, 1.72, 9.58], [6.63, 4.75, 2.3]], "O": [[4.63, 1.73, 5.22], [4.1, 10.65, 10.18], [0.77, 10.15, 6.89], [4.46, 8.73, 2.94], [9.29, 2.63, 9.71], [0.2, 3.08, 8.12], [1.58, 8.51, 2.53], [10.65, 0.66, 8.43], [3.99, 3.67, 9.52], [10.99, 3.82, 1.02], [4.36, 5.31, 0.44], [7.45, 8.72, 2.86], [8.88, 3.57, 5.93], [0.34, 0.42, 3.95], [10.87, 5.52, 7.04], [0.33, 6.36, 1.98], [8.68, 9.14, 5.1], [0.29, 3.62, 5.28], [8.43, 9.92, 7.61], [9.57, 2.11, 3.6], [8.71, 8.08, 9.99], [4.81, 5.16, 6.88], [2.03, 5.26, 7.96], [10.12, 8.28, 3.13], [0.51, 1.94, 10.53], [4.8, 0.42, 7.65], [2.33, 2.08, 4.12], [1.97, 0.26, 8.72], [2.56, 9.32, 5.05], [9.5, 0.31, 5.6], [9.57, 4.88, 3.36], [6.49, 4.11, 5.19], [9.04, 5.85, 0.62], [7.32, 4.72, 7.66], [1.36, 7.65, 6.72], [5.85, 10.0, 0.88], [6.85, 10.98, 5.67], [2.55, 3.08, 6.53], [2.68, 11.03, 2.78], [10.92, 8.57, 0.63], [0.03, 6.84, 9.44], [7.0, 7.46, 7.57], [5.4, 6.36, 4.47], [6.43, 7.2, 0.96], [9.17, 10.75, 3.04], [1.13, 1.67, 1.76], [3.91, 4.19, 4.55], [4.61, 6.24, 9.04], [0.16, 9.56, 9.46], [2.4, 3.61, 0.43], [5.0, 2.74, 0.68], [3.21, 9.31, 7.61], [6.87, 6.06, 9.97], [4.34, 8.13, 10.95], [6.82, 2.2, 7.04], [6.3, 9.35, 9.56]], "Si": [[0.59, 10.68, 8.45], [8.81, 9.2, 3.48], [7.38, 3.59, 6.48], [10.71, 2.12, 9.22], [5.14, 5.03, 5.28], [4.02, 3.75, 11.15], [0.14, 7.97, 2.04], [2.03, 9.09, 6.54], [8.31, 10.42, 6.1], [0.99, 2.84, 0.62], [5.15, 9.53, 10.67], [9.89, 0.63, 4.04], [1.65, 1.01, 3.13], [3.39, 2.76, 5.18]], "Sr": [[9.38, 4.94, 9.0], [0.76, 1.37, 6.28]]}}, "density": {"method": "The volume that VASP's r²SCAN+rVV10 gave after the learned potential's quench.", "known_error": "It was 4% from the measured density (root mean square) in 45 oxide glasses and dense films.", "g_per_cm3": 2.64}, "thermal_conductivity": {"method": "Calculated by the harmonic theory of Allen and Feldman, in r²SCAN+rVV10 without spin, by our plane-wave PAW DFT code. That relaxed the cell's atoms again at its volume, to 0.003 eV/Å, and found its force constants by perturbation theory, at 500 eV and Γ. They were interpolated to 4×4×4 wavevectors, with the long-ranged forces of the Born charges. A mode's diffusivity sums its couplings to the others by the heat flux, and we gave that sum's delta function a Gaussian's standard deviation of 1.3 meV, which is four spacings of the lower half of the modes. The modes have Bose–Einstein statistics, and the structure is frozen at every temperature. Anharmonicity, the long free paths of sound waves, any electrons' heat and a film's interfaces are left out.", "known_error": "It usually reads low, and it failed its check on films. For about 55 bulk oxide glasses at room temperature, it gave a median 0.8 of the measured value, and 0.65 to 1.1 for eight in ten. About a quarter of those were measured as diffusivities, which we multiplied by our own heat capacities. For 19 oxide and nitride films the median was 0.8 too, but that range was 0.5 to 1.6, and it predicted the changes between one laboratory's films no better than assuming none. In–Zn and In–Ga–Zn oxides read 0.45 to 0.75, and no oxide of Hf or Zr could be checked. Other temperatures are nearly unchecked, and the cold values can be much lower still, as Si₃N₄'s was at 100 K.", "at_300_k_w_per_m_k": 0.846, "along_x_y_and_z_at_300_k_w_per_m_k": [0.892, 0.786, 0.861], "by_temperature_w_per_m_k": {"100 K": 0.438, "150 K": 0.601, "200 K": 0.712, "250 K": 0.79, "300 K": 0.846, "400 K": 0.92, "500 K": 0.964, "600 K": 0.992}}, "dielectric_response": {"method": "Perturbation theory in r²SCAN+rVV10 by our DFT code, on a shifted 2×2×2 mesh, with the ions' part from the harmonic modes at Γ. One soft mode can dominate that part in a cell.", "known_error": "These weren't themselves checked against measurements. In 356 oxide cells both constants were a median 2% above those of a method in VASP, whose static constant erred by about 25% against measured oxides. That one was 1.6 to 1.8 times too high for five of nine films with much La or Zr, and only 0.4 to 0.6 of the four highest measured constants, those of Nb₂O₅, SrTa₂O₆, LaLuO₃ and a bismuth borate.", "electronic_dielectric_constant": 2.39, "static_dielectric_constant": 6.95, "mean_born_charges_e": {"Al": 2.6, "K": 1.18, "O": -1.71, "Si": 3.04, "Sr": 2.34}}, "run_times": ["r²SCAN+rVV10 relaxation, perturbation theory with a field and Allen–Feldman sums in our DFT code (96 atoms): 456 s on 16 vCPUs (AMD EPYC)."]}